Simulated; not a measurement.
{"material": "amorphous SiO₂/largely crystalline HfO₂ with an oxide layer of 75% Dy and 25% Ti", "family": "dipole layers between amorphous silica and largely crystalline hafnia", "design": {"dopant": "Dy", "codopant": "Ti", "share": 25}, "added_cations_1e14_per_cm2": {"Dy": 5.44, "Ti": 1.81}, "method": "Learned potentials made this structure. NEP89 quenched the two films, and PET-MAD relaxed them, and then, with every mass set to 25 u, melted the middle of the stack at 5000 K, held it at 3200 K for 4.5 ps, cooled it to 1400 K in 9 ps and then to 100 K, and relaxed it. r²SCAN in our DFT code at 500 eV (PAW, Γ point, dipole correction) then relaxed it for up to 12 steps, towards 0.12 eV/Å. Atoms tagged 0 stayed where the potentials put them, and those tagged 2 moved as one body. The undoped stacks' and crystalline oxides' values were calculated beforehand in our DFT code, with the same PAW files. A threshold shift is the vacuum step of a blank, which is the same stack with a layer of HfO₂, less this stack's. The learned potential is poor for open 4f shells, so it melted Y in place of Dy, and only the DFT relaxation tells the two apart. There Dy is trivalent, with its 4f electrons held in the core, so their levels are left out of the gap.", "check_against_measurements": "This method missed its check: for six elements, differences between mean shifts were 0.32 V off, where 0.25 was allowed and predicting no change gives 0.44. That supports a large change's direction, and not its size. The other quantities are unchecked. Measured with Dy alone, in other stacks: about −0.25 V from a 1 nm cap, of which an unknown share reached the interface (Van Elshocht et al., Journal of Vacuum Science and Technology B 27, 209, 2009). Measured with Ti alone, in other stacks: about +0.25 V for 1 nm of its oxide (Maeng et al., Applied Physics Letters 96, 082905, 2010).", "limits": "There is no silicon channel, gate metal or fixed charge, and the layer was put at the interface by hand. The potentials have no explicit long-range electrostatics. PET-MAD's energies favour large dipoles more than r²SCAN's do, so it probably exaggerates differences between layers. The slab's free faces can set its gap. The melt's height is fixed by an assumed volume for each oxide, which the added thickness mostly repeats.", "note": "This is one small glass. Its step scatters from glass to glass by 0.6 to 1.2 V, depending on the layer, so only the mean of many is a prediction. A state's shares are as our DFT code divides it among the atoms, and another division would give other shares.", "caution": "Some of these results are doubtful; see the notes after them.", "zero_of_the_shifts": "The blank only adds HfO₂ to HfO₂, which should shift nothing, yet its vacuum step lies 0.26 ± 0.05 V from that of the stack with no layer, for an unknown cause. So the zero of these shifts is unsure by about that much, and those from the blank were mostly more negative than the measured ones. This layer's mean shift is negative from the blank and positive from the stack with no layer, so the calculation doesn't show which way it moves a threshold.", "threshold_shift_of_all_cells_V": {"mean": -0.188, "standard_error": 0.069, "cells": 127, "mean_from_the_stack_with_no_layer": 0.077}, "r2SCAN": {"vacuum_step_hafnia_less_silica_eV": -1.384, "slab_gap_eV": 3.684, "highest_filled_state_shares": {"O": 0.94, "Si": 0.03, "Hf": 0.01, "Dy": 0.02, "Ti": 0.0}, "lowest_empty_state_shares": {"O": 0.3, "Si": 0.01, "Hf": 0.14, "Dy": 0.02, "Ti": 0.54}, "threshold_shift_V": -0.012, "largest_force_left_eV_per_angstrom": 0.112, "dopants": {"Dy": {"effective_coordination_number": 5.3, "oxygen_bond_angstrom": 2.253, "share_of_its_oxygens_on_Si": 0.4, "share_of_its_oxygens_on_Hf": 0.52}, "Ti": {"effective_coordination_number": 3.92, "oxygen_bond_angstrom": 1.833, "share_of_its_oxygens_on_Si": 0.11, "share_of_its_oxygens_on_Hf": 0.56}}, "Si_O_Si_bridges": 42, "oxygens_on_one_Si": 12, "O_O_bonds": 0}, "structure_from_the_learned_potentials": {"cell_angstrom": [10.5, 10.5, 29.0], "elements": "O O Si O Si O O O O O Si Si O O O O O O O Si O O Si O O O O O Si O O O O Si O Si O Si O O Si O O O Si O O O Si O Si Si Si Si Si O O O O O O O O O Si Si Si Si O Si O Si O O O Hf O O O O O O O Hf Hf O O O O O Hf Hf O O O O O O Hf Hf O O Hf O Hf O O Hf Hf O Hf Hf O O Hf O Hf O O Hf O O O O O O Hf O Hf O O Hf O O O Hf O Hf Hf O O Hf Hf O O O O Dy Dy O O O Ti O O O O Ti O Dy Dy O Dy Dy O", "tags": "111011001000011111000100110010101011101010011011010000000011000001111111212212121112222111212211112111111221122112221222212122221122111211222112111111111111111111111", "positions_angstrom": [[9.211, 2.254, 10.588], [10.165, 4.284, 9.269], [1.31, 0.686, 9.169], [2.556, 7.418, 8.607], [9.804, 3.735, 10.751], [6.312, 4.75, 12.385], [2.048, 0.667, 7.78], [3.734, 3.728, 5.846], [1.423, 9.658, 9.659], [0.396, 8.59, 7.562], [4.088, 7.032, 8.256], [5.14, 9.681, 6.727], [4.251, 5.845, 7.169], [2.199, 1.567, 12.91], [5.561, 1.954, 13.883], [8.734, 4.592, 11.622], [0.349, 7.379, 10.07], [0.665, 3.869, 11.653], [7.866, 5.01, 7.457], [4.957, 4.532, 6.531], [5.914, 10.472, 7.929], [8.134, 0.034, 9.348], [1.022, 4.642, 8.42], [4.654, 8.32, 7.467], [4.429, 1.249, 11.566], [6.251, 8.941, 10.033], [7.579, 8.41, 7.758], [7.849, 2.363, 8.197], [1.349, 3.565, 17.757], [9.134, 9.117, 5.685], [4.07, 0.877, 15.983], [1.551, 3.405, 7.508], [6.995, 4.246, 9.804], [1.189, 8.236, 8.91], [6.1, 10.068, 12.947], [0.623, 7.365, 11.74], [4.834, 8.565, 14.752], [7.139, 3.821, 8.277], [1.843, 6.208, 11.801], [9.204, 5.132, 5.314], [2.02, 4.744, 11.172], [6.347, 9.361, 5.652], [3.873, 10.435, 6.054], [2.136, 4.895, 9.556], [5.836, 8.568, 13.453], [7.524, 7.031, 5.571], [8.869, 0.244, 18.022], [10.335, 1.168, 8.697], [2.306, 0.413, 6.196], [2.069, 1.625, 10.266], [7.704, 5.474, 5.909], [7.001, 9.549, 8.752], [0.225, 5.644, 5.702], [2.143, 3.384, 5.966], [7.676, 8.526, 6.132], [5.615, 3.677, 7.748], [6.231, 4.824, 5.502], [2.024, 1.841, 5.463], [4.836, 6.756, 9.664], [7.066, 1.818, 11.924], [0.423, 7.21, 5.246], [0.58, 5.734, 7.296], [1.295, 9.807, 5.53], [1.266, 4.502, 5.137], [0.193, 8.676, 5.971], [5.842, 7.534, 10.685], [7.222, 5.094, 11.141], [8.826, 1.478, 9.195], [7.206, 6.668, 10.793], [5.784, 1.093, 12.485], [3.148, 3.666, 11.657], [2.996, 2.002, 11.569], [9.158, 6.888, 22.028], [1.655, 5.448, 14.366], [7.408, 9.641, 23.802], [5.661, 8.352, 23.422], [5.2, 2.381, 19.505], [2.162, 4.368, 21.838], [7.327, 8.343, 19.932], [3.912, 1.958, 23.86], [8.103, 2.149, 16.46], [5.509, 7.752, 18.213], [10.164, 1.558, 14.199], [9.164, 3.11, 23.426], [0.41, 0.524, 22.328], [5.666, 4.36, 21.841], [0.414, 1.958, 23.855], [3.851, 0.268, 20.13], [0.424, 10.309, 20.065], [0.178, 3.172, 18.852], [9.159, 8.353, 23.42], [9.004, 9.639, 19.684], [3.905, 9.642, 23.796], [7.409, 7.201, 23.848], [1.692, 5.182, 17.707], [8.708, 4.793, 14.693], [4.088, 5.403, 20.014], [7.576, 6.723, 16.402], [7.41, 5.769, 22.322], [7.184, 1.423, 18.193], [7.396, 0.407, 20.165], [1.804, 7.704, 18.745], [5.581, 9.324, 19.738], [8.997, 5.349, 18.083], [2.262, 9.471, 19.747], [3.907, 7.203, 23.848], [3.91, 4.398, 23.794], [0.199, 6.568, 18.244], [8.924, 6.696, 14.596], [0.406, 9.644, 23.792], [3.908, 5.772, 22.322], [7.407, 6.868, 18.507], [7.428, 5.547, 20.181], [7.414, 1.956, 23.863], [3.91, 0.524, 22.334], [0.412, 4.399, 23.789], [3.181, 9.607, 15.928], [5.664, 9.611, 21.843], [2.161, 6.891, 22.024], [5.664, 3.107, 23.428], [2.163, 1.639, 22.04], [10.474, 6.921, 16.08], [5.66, 6.885, 22.032], [3.456, 6.945, 16.546], [2.157, 9.614, 21.838], [9.162, 4.364, 21.838], [2.163, 3.11, 23.424], [5.663, 1.635, 22.047], [4.092, 1.345, 18.141], [0.655, 3.15, 16.337], [9.161, 1.639, 22.042], [7.412, 0.522, 22.335], [0.121, 5.748, 20.114], [5.943, 5.291, 17.961], [5.753, 10.484, 18.112], [2.159, 8.355, 23.417], [5.952, 4.327, 15.184], [5.74, 4.211, 19.713], [0.409, 5.774, 22.316], [7.414, 4.397, 23.796], [9.154, 9.614, 21.842], [9.282, 4.224, 19.772], [3.708, 6.771, 18.628], [0.41, 7.203, 23.844], [1.427, 0.053, 15.679], [7.098, 7.636, 13.991], [5.201, 7.783, 12.152], [5.526, 6.542, 15.65], [10.106, 1.244, 16.343], [3.885, 8.185, 20.073], [2.62, 2.648, 18.084], [7.648, 3.215, 19.052], [1.796, 6.727, 15.48], [3.232, 3.37, 15.127], [1.038, 8.839, 12.145], [2.06, 8.327, 14.7], [9.948, 6.955, 12.859], [4.781, 2.684, 15.389], [9.302, 7.98, 18.53], [7.574, 4.217, 16.678], [7.404, 3.308, 13.469], [2.977, 9.961, 17.897], [0.972, 10.387, 13.534], [1.282, 3.29, 14.184], [5.607, 2.5, 17.117]]}, "structure_after_r2SCAN": {"cell_angstrom": [10.5, 10.5, 29.0], "elements": "O O Si O Si O O O O O Si Si O O O O O O O Si O O Si O O O O O Si O O O O Si O Si O Si O O Si O O O Si O O O Si O Si Si Si Si Si O O O O O O O O O Si Si Si Si O Si O Si O O O Hf O O O O O O O Hf Hf O O O O O Hf Hf O O O O O O Hf Hf O O Hf O Hf O O Hf Hf O Hf Hf O O Hf O Hf O O Hf O O O O O O Hf O Hf O O Hf O O O Hf O Hf Hf O O Hf Hf O O O O Dy Dy O O O Ti O O O O Ti O Dy Dy O Dy Dy O", "tags": "111011001000011111000100110010101011101010011011010000000011000001111111212212121112222111212211112111111221122112221222212122221122111211222112111111111111111111111", "positions_angstrom": [[9.21, 2.254, 10.582], [10.164, 4.289, 9.267], [1.29, 0.68, 9.153], [2.556, 7.418, 8.607], [9.802, 3.734, 10.742], [6.298, 4.73, 12.341], [2.048, 0.667, 7.78], [3.734, 3.728, 5.846], [1.419, 9.659, 9.655], [0.396, 8.59, 7.562], [4.088, 7.032, 8.256], [5.14, 9.681, 6.727], [4.251, 5.845, 7.169], [2.182, 1.526, 12.868], [5.508, 1.909, 13.785], [8.73, 4.583, 11.611], [0.326, 7.355, 10.03], [0.66, 3.861, 11.648], [7.866, 5.01, 7.457], [4.957, 4.532, 6.531], [5.914, 10.472, 7.929], [8.13, 0.028, 9.359], [1.022, 4.642, 8.42], [4.654, 8.32, 7.467], [4.396, 1.194, 11.489], [6.244, 8.933, 10.027], [7.579, 8.41, 7.758], [7.849, 2.363, 8.197], [1.311, 3.456, 17.686], [9.134, 9.117, 5.685], [4.023, 0.81, 15.877], [1.551, 3.405, 7.508], [7.006, 4.248, 9.797], [1.189, 8.236, 8.91], [6.053, 10.016, 12.918], [0.586, 7.328, 11.699], [4.798, 8.494, 14.711], [7.139, 3.821, 8.277], [1.837, 6.204, 11.762], [9.204, 5.132, 5.314], [2.02, 4.73, 11.164], [6.347, 9.361, 5.652], [3.873, 10.435, 6.054], [2.142, 4.877, 9.551], [5.805, 8.509, 13.418], [7.524, 7.031, 5.571], [8.823, 0.125, 17.891], [10.316, 1.156, 8.682], [2.306, 0.413, 6.196], [2.032, 1.639, 10.24], [7.704, 5.474, 5.909], [7.001, 9.549, 8.752], [0.225, 5.644, 5.702], [2.143, 3.384, 5.966], [7.676, 8.526, 6.132], [5.615, 3.677, 7.748], [6.231, 4.824, 5.502], [2.024, 1.841, 5.463], [4.85, 6.733, 9.646], [7.043, 1.738, 11.854], [0.423, 7.21, 5.246], [0.58, 5.734, 7.296], [1.295, 9.807, 5.53], [1.266, 4.502, 5.137], [0.193, 8.676, 5.971], [5.842, 7.52, 10.663], [7.23, 5.1, 11.124], [8.815, 1.472, 9.196], [7.217, 6.673, 10.786], [5.752, 1.03, 12.406], [3.136, 3.636, 11.647], [2.979, 1.977, 11.529], [9.088, 6.736, 21.896], [1.631, 5.374, 14.255], [7.338, 9.488, 23.67], [5.591, 8.199, 23.29], [5.172, 2.244, 19.398], [2.093, 4.216, 21.706], [7.257, 8.228, 19.8], [3.842, 1.806, 23.729], [8.031, 2.029, 16.322], [5.438, 7.614, 18.084], [10.106, 1.536, 14.118], [9.094, 2.957, 23.294], [0.34, 0.372, 22.196], [5.596, 4.207, 21.71], [0.344, 1.806, 23.723], [3.79, 0.138, 19.996], [0.358, 10.198, 19.951], [0.118, 3.037, 18.748], [9.089, 8.2, 23.289], [8.945, 9.525, 19.551], [3.836, 9.49, 23.664], [7.34, 7.048, 23.717], [1.664, 5.063, 17.676], [8.685, 4.701, 14.636], [4.035, 5.277, 19.887], [7.544, 6.634, 16.314], [7.34, 5.616, 22.19], [7.129, 1.297, 18.062], [7.333, 0.277, 20.032], [1.724, 7.602, 18.629], [5.507, 9.19, 19.597], [8.946, 5.23, 17.972], [2.19, 9.353, 19.617], [3.837, 7.05, 23.716], [3.84, 4.245, 23.662], [0.143, 6.443, 18.133], [8.883, 6.604, 14.539], [0.336, 9.491, 23.661], [3.838, 5.619, 22.19], [7.355, 6.749, 18.402], [7.363, 5.414, 20.056], [7.344, 1.804, 23.731], [3.841, 0.372, 22.202], [0.342, 4.246, 23.658], [3.139, 9.554, 15.808], [5.594, 9.458, 21.712], [2.091, 6.738, 21.892], [5.594, 2.954, 23.297], [2.093, 1.486, 21.908], [10.44, 6.826, 15.982], [5.59, 6.732, 21.9], [3.396, 6.82, 16.434], [2.088, 9.462, 21.706], [9.092, 4.211, 21.707], [2.093, 2.958, 23.292], [5.593, 1.483, 21.915], [4.045, 1.237, 18.038], [0.622, 3.075, 16.258], [9.091, 1.486, 21.91], [7.342, 0.369, 22.203], [0.049, 5.616, 19.998], [5.896, 5.166, 17.832], [5.695, 10.364, 17.978], [2.089, 8.202, 23.286], [5.914, 4.252, 15.09], [5.683, 4.086, 19.583], [0.339, 5.621, 22.184], [7.345, 4.244, 23.665], [9.084, 9.461, 21.71], [9.222, 4.093, 19.654], [3.619, 6.639, 18.513], [0.341, 7.05, 23.712], [1.376, 0.0, 15.572], [7.073, 7.592, 13.941], [5.169, 7.736, 12.119], [5.486, 6.459, 15.602], [10.06, 1.18, 16.25], [3.81, 8.06, 19.947], [2.574, 2.534, 18.016], [7.595, 3.093, 18.914], [1.756, 6.677, 15.348], [3.181, 3.319, 15.095], [0.969, 8.808, 12.086], [2.027, 8.277, 14.58], [9.927, 6.89, 12.818], [4.736, 2.63, 15.3], [9.251, 7.851, 18.439], [7.53, 4.096, 16.589], [7.352, 3.255, 13.407], [2.915, 9.854, 17.773], [0.904, 10.37, 13.445], [1.243, 3.228, 14.122], [5.56, 2.411, 17.017]]}, "notes_on_the_results": {"known_limit": "Where our DFT code holds a lanthanide's 4f shell in the core, it uses pslibrary's PAW files with an added f projector. That projector was set by agreement with VASP, so a repeat in VASP isn't wholly independent. "}, "run_times": ["melt and quench of 2 cells with the learned potential PET-MAD, 64 runs (165 atoms): 1,990 to 5,839 s each on 4 vCPUs (AMD EPYC, Intel Xeon).", "r²SCAN relaxation in our DFT code, 128 runs (165 atoms): 114 to 1,464 s each on 16 vCPUs (AMD EPYC, Intel Xeon).", "HSE06 single point in our DFT code, 4 runs (165 atoms): 517 to 882 s each on 16 vCPUs (AMD EPYC)."]}